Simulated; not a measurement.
{"formula": "PaVCl6", "space_group": "C2/m", "property": "refractive index and optical absorption", "method": {"name": "r²SCAN+U+rVV10 by independent particles, moved to HSE06's gap, without excitons, local fields, phonons or spin–orbit coupling", "program": "dft", "known_error": "We have no test on magnets, and in our tests on 54 other crystals with direct gaps over 1.2 eV, it missed the refractive index measured below the gap by 3% on average."}, "notes": ["Spin–orbit coupling, which is left out, splits a partly filled f shell, and may change the gap and this spectrum markedly.", "The onsets share the error of HSE06's gap. We have no test on such magnets, and in our tests on four magnetic dioxides of actinides HSE06 missed the measured gap by 0.3 eV on average.", "Coordinates of k are in the reciprocal axes of the conventional cell.", "The remaining notes are on the crystal's structure and ground state.", "Few compounds of Pa have been made, so a missing competing phase is likelier than usual.", "A partly filled 5f shell has several states in r²SCAN, and a calculation can end in one that is up to 0.1 eV per atom above the lowest, with another gap and another ranking of the magnetic orders.", "r²SCAN puts the filled 5f levels of protactinium too high and the empty ones too low, so the real gap may be much wider than r²SCAN's, as it was by 1.5 to 2 eV in our tests of three dioxides.", "With spin–orbit coupling a gap in r²SCAN+U+rVV10 is usually too narrow, so it needn't be nearer the real one than the gap without.", "r²SCAN+U+rVV10 can choose the wrong magnetic order, or give one to a crystal that really has none."], "caution": "The crystal's structure or ground state is in some doubt; see the notes after the results.", "structure": {"cell": {"a": 6.359, "b": 10.951, "c": 6.346, "beta": 107.53}, "sites": [["Pa", "2a", 0, 0, 0], ["V", "2d", 0, 0.5, 0.5], ["Cl", "4i", 0.2536, 0, 0.7395], ["Cl", "8j", 0.2313, 0.3391, 0.7372]], "relaxed_in": "r²SCAN+U+rVV10 (U = 1 eV on V)", "starting_structure": "a calculated one from the Alexandria database"}, "values": {"refractive_index_at_long_wavelengths": 1.82, "electronic_permittivity": 3.31, "refractive_index_at_589_nm": 1.85, "refractive_index_at_589_nm_by_polarisation": {"along b": 1.79, "at 34° from c": 1.87, "at 51° from a": 1.9}, "birefringence_at_long_wavelengths": 0.094, "birefringence_at_589_nm": 0.109, "abbe_number": 33, "onset_of_direct_absorption_at_1_per_μm_eV": 4.19, "onset_above_band_gap_eV": 0.99, "onset_of_direct_absorption_at_10_per_μm_eV": 4.43, "direct_absorption_at_589_nm_per_μm": 0, "efficiency_of_an_ideal_solar_cell_0.5_μm_thick_by_direct_absorption_percent": 0.4}, "ground_state": {"method": "r²SCAN+U+rVV10", "program": "dft", "energy_above_hull_meV_per_atom": 47, "magnetic_order": "ferromagnetic", "kind_of_order_is_decided_in_this_method": false}, "notes_on_the_results": {"notes": ["Every transition is moved up by 2.09 eV, which makes the least direct gap 3.22 eV, as in HSE06. The band gap in HSE06 is 3.20 eV, and without phonons nothing is absorbed between the two.", "The transition across r²SCAN+U+rVV10's least direct gap, at the zone-boundary point k = (0, 0, 0.5), is forbidden or nearly so: its Kane energy 2|p|²/m is under 0.01 eV. No transition at that point up to 3.0 eV higher has a mean Kane energy of 1 eV.", "Direct absorption that is under 1 per μm, but can still matter in a thick piece, begins at the least direct gap of 3.22 eV.", "The polarisations' onsets lie close together: their spread, from where one reaches 1 per μm to where all do, is 0.07 eV.", "Up to 10 eV, the mean ε₂, smoothed by 0.1 eV, has peaks of 1.7 at 4.5 eV, 1.2 at 6.1 eV and 5.1 at 8.7 eV.", "The shift exceeds the gap that it corrects, so the strength of the absorption near the edge is uncertain. Where that absorption is strong, the index is uncertain too, even at long wavelengths. In a magnet one shift for all transitions is crude, and those within an ion's own shell, which colour many such crystals, are missing. Local fields would lower the index and the absorption most for light polarised perpendicular to its layers. In our tests on four layered semiconductors, that index less the one within the layers was 0.2 to 0.6 too high, so a large birefringence may be half the real one, and a small one many times too small or of the wrong sign. With Pa, spin–orbit coupling could lower the edge by anything from almost nothing to about 1.2 eV, and no value from this spectrum is corrected for that. If p, d or f levels of Pa form a band edge, spin–orbit coupling mixes them, which can brighten a weak or forbidden transition, though not one that parity forbids. r²SCAN+U+rVV10 misplaces the f levels of Pa, so the transitions from or to them are unreliable.", "The remaining notes are on the crystal's structure and ground state.", "The ground state's moments on protactinium are the spins alone, without the orbital moments that spin–orbit coupling brings. The real moments on protactinium, and their order, may be quite different, or they may vanish.", "The magnetic order is undecided, since the lowest states are too close to rank with confidence."]}, "run_times": {"this_property": ["HSE06 single point with band energies, 2 runs (8 atoms, 36 k-points, bands at 5 k-points, spin-polarised): 93 s to 2.1 min each on 16 vCPUs (AMD EPYC).", "PBEsol+U single point, 2 runs (8 atoms, 18 k-points, spin-polarised): 7 to 83 s each on 4 vCPUs.", "PBEsol+U search for the lowest filling of the orbitals (8 atoms, 18 k-points, spin-polarised, light settings): 61 s on 4 vCPUs (AMD EPYC).", "r²SCAN+U+rVV10 single point with independent-particle optics, 2 runs (8 atoms, 192 k-points, spin-polarised): 30 s (1 k-point for the optics, 30 empty bands) and 3.4 min (56 empty bands, k·p interpolation between the k-points) on 16 vCPUs (AMD EPYC).", "Together these used 2.2 vCPU-hours."]}}